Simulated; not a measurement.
{"formula": "Ba2OS", "space_group": "Cmc2_1", "property": "phonon spectrum", "method": {"name": "harmonic phonons by finite displacements in r²SCAN+rVV10", "program": "Our DFT code for the forces and phonopy 4.13 for the interpolation, with our own scripts for the force constants and sums", "known_error": "In our tests of r²SCAN, 11 of 136 crystals with a measured structure had an imaginary mode, and in 7 crystals whose lowest mode was at 20i to 73i cm⁻¹, VASP's lay within 9 cm⁻¹ of it."}, "notes": ["The force constants are from frozen waves at 6 distinct wavevectors, on a superlattice that is at least 8 Å across.", "The LO–TO splitting is from Born charges and ε∞ found by perturbation theory in our DFT code with r²SCAN.", "The optical frequencies at Γ are without the shift of the longitudinal modes.", "The zone's boundary is listed only where a wave doubles the cell.", "The dispersion's lines are in the reciprocal axes of the conventional cell, and run from Γ up to the wave that doubles the primitive cell. A point with * is interpolated, which is least sure for the lowest branches, and can make a real mode imaginary. At ζ = 0 the longitudinal modes have their shift for that direction. On a superlattice under 10 Å across, a low mode with * can be off by half or more, as one was in our test of HfVGe.", "A negative frequency is an imaginary one.", "Wavevectors q are in the reciprocal axes of the conventional cell. After ≡ comes the shortest equivalent one.", "The remaining notes are on the crystal's structure and ground state.", "The gap in r²SCAN+rVV10 is typically 20 to 30% too narrow, by our tests."], "caution": "Some of these results are doubtful; see the notes after them.", "structure": {"cell": {"a": 4.356, "b": 16.858, "c": 6.476}, "sites": [["Ba", "4a", 0, 0.064, 0], ["Ba", "4a", 0, 0.3286, 0.0591], ["O", "4a", 0, 0.0791, 0.6163], ["S", "4a", 0, 0.3151, 0.572]], "relaxed_in": "r²SCAN+rVV10", "starting_structure": "a calculated one from the Open Quantum Materials Database"}, "values": {"has_imaginary_modes": true, "most_imaginary_frequency_cm-1": -9, "most_imaginary_at": "q = (1, 0, 0) ≡ (0, 1, 0)", "highest_frequency_cm-1": 421, "optical_frequencies_at_gamma_cm-1": [50, 57, 63, 71, 78, 98, 115, 120, 134, 154, 154, 157, 167, 203, 205, 206, 212, 249, 281, 332, 353], "highest_longitudinal_frequency_at_gamma_cm-1": 421, "frequencies_at_zone_boundary_cm-1": {"q = (1, 0, 0) ≡ (0, 1, 0)": [-9, 37, 42, 53, 66, 71, 79, 81, 95, 98, 117, 130, 149, 153, 154, 170, 204, 205, 210, 248, 254, 294, 340, 418], "q = (1, 0, 1/2) ≡ (0, 1, 1/2)": [36, 36, 44, 44, 66, 66, 76, 76, 101, 101, 123, 123, 153, 153, 173, 173, 209, 209, 217, 217, 302, 302, 383, 383], "q = (0, 0, 1/2)": [38, 38, 39, 39, 54, 54, 70, 70, 92, 92, 137, 137, 157, 157, 178, 178, 206, 206, 214, 214, 307, 307, 369, 369], "q = (1/2, 1/2, 1/2)": [41, 41, 70, 70, 84, 84, 88, 88, 103, 103, 120, 120, 163, 163, 203, 203, 210, 210, 259, 259, 268, 268, 338, 338], "q = (1/2, 1/2, 0)": [58, 58, 69, 71, 72, 73, 90, 100, 100, 100, 115, 116, 156, 157, 200, 200, 209, 218, 246, 248, 263, 273, 298, 330]}, "dispersion_cm-1": {"(ζ, 0, 0)": {"ζ = 0": [0, 0, 0, 50, 57, 63, 71, 81, 98, 115, 120, 134, 154, 157, 167, 180, 205, 206, 212, 249, 281, 304, 332, 353], "ζ = 1/4*": [36, 37, 66, 66, 68, 73, 89, 91, 93, 103, 119, 123, 154, 163, 196, 200, 204, 207, 219, 247, 266, 294, 313, 338], "ζ = 1/2*": [58, 62, 63, 71, 73, 75, 91, 96, 100, 104, 115, 116, 156, 156, 199, 200, 210, 218, 246, 248, 261, 274, 298, 330], "ζ = 3/4*": [43, 48, 51, 58, 70, 87, 92, 96, 98, 98, 109, 119, 154, 163, 198, 205, 209, 209, 222, 241, 251, 274, 319, 366], "ζ = 1": [-9, 37, 42, 53, 66, 71, 79, 81, 95, 98, 117, 130, 149, 153, 154, 170, 204, 205, 210, 248, 254, 294, 340, 418]}, "(0, ζ, 0)": {"ζ = 0": [0, 0, 0, 50, 57, 63, 71, 78, 98, 117, 120, 136, 154, 154, 157, 170, 203, 206, 212, 247, 249, 296, 332, 421], "ζ = 1/4*": [-4, 10, 22, 51, 61, 63, 69, 77, 100, 114, 119, 135, 153, 154, 157, 170, 203, 207, 211, 247, 250, 295, 333, 421], "ζ = 1/2*": [-7, 20, 42, 52, 59, 63, 73, 75, 105, 107, 116, 134, 151, 154, 156, 170, 204, 208, 208, 248, 252, 295, 336, 420], "ζ = 3/4*": [-9, 29, 50, 53, 62, 64, 73, 85, 95, 105, 115, 132, 149, 153, 154, 170, 205, 205, 209, 248, 254, 294, 339, 419], "ζ = 1": [-9, 37, 42, 53, 66, 71, 79, 81, 95, 98, 117, 130, 149, 153, 154, 170, 204, 205, 210, 248, 254, 294, 340, 418]}, "(0, 0, ζ)": {"ζ = 0": [0, 0, 0, 50, 57, 63, 71, 78, 98, 115, 120, 134, 154, 157, 167, 177, 203, 205, 206, 213, 281, 324, 353, 363], "ζ = 1/8*": [11, 13, 22, 50, 57, 63, 70, 77, 93, 113, 124, 134, 154, 157, 168, 178, 203, 206, 206, 214, 285, 323, 355, 365], "ζ = 1/4*": [22, 25, 35, 49, 57, 64, 65, 76, 86, 106, 129, 136, 155, 158, 171, 179, 204, 206, 208, 215, 293, 318, 359, 368], "ζ = 3/8*": [31, 35, 37, 45, 57, 58, 66, 73, 86, 99, 133, 138, 156, 157, 175, 180, 205, 206, 211, 215, 301, 313, 364, 370], "ζ = 1/2": [38, 38, 39, 39, 54, 54, 70, 70, 92, 92, 137, 137, 157, 157, 178, 178, 206, 206, 214, 214, 307, 307, 369, 369]}}, "density_of_states": {"bin_width_cm-1": 25, "percent_of_modes": [2, 7, 14, 14, 11, 2, 9, 3, 15, 4, 5, 4, 2, 4, 2, 1, 0], "percent_imaginary": "<0.1"}, "mean_frequency_cm-1": null, "zero_point_energy_meV_per_atom": null, "vibrational_entropy_J_per_K_mol_atoms": null, "isochoric_heat_capacity_J_per_K_mol_atoms": null}, "ground_state": {"method": "r²SCAN+rVV10", "program": "our DFT code", "energy_above_hull_meV_per_atom": 129, "magnetic_order": "none"}, "notes_on_the_results": {"notes": ["There are imaginary modes at 1 of the 6 wavevectors that were calculated. The lowest calculated mode is 9i cm⁻¹ at the zone-boundary point q = (1, 0, 0) ≡ (0, 1, 0). It has 83% of its kinetic energy on Ba and 13% on S, and moves the atoms mostly along a. So the crystal would probably distort at 0 K, unless zero-point motion prevents it. Heat can make such a structure stable, which harmonic phonons can't show.", "The sums over the modes don't count as values, since they need every mode to be real. With every imaginary mode taken as a real one of the same size, the sums over the zone give a mean frequency of 158 cm⁻¹, a zero-point energy of 29.4 meV per atom, and at 298 K an entropy of 37.5 and a heat capacity of 23.4 J/(K·mol of atoms). The lowest gap in the spectrum runs from 138 to 149 cm⁻¹.", "The remaining notes are on the crystal's structure and ground state.", "Another structure of this formula, one built by analogy with a form of Ba₂OTe, in space group P4/nmm, lies 32 meV per atom below the crystal."]}, "run_times": {"this_property": ["Our DFT code, r²SCAN+rVV10 single point, 65 runs: from 5 s (8 atoms, 128 k-points) to 39 s (16 atoms, 64 k-points) on 16 vCPUs, summing to 14 min.", "Our DFT code, r²SCAN DFPT permittivity and Born charges with their ground state (8 atoms, 72 k-points, further k-points of its own for the field's response): 8 s on 16 vCPUs (AMD EPYC).", "phonopy, phonon spectrum and thermal properties from given force constants (8 atoms): 2 s on 4 vCPUs (AMD EPYC).", "phonopy, phonon density of states from given force constants (8 atoms): 2 s on 4 vCPUs (AMD EPYC).", "phonopy, phonon dispersion from given force constants (8 atoms): 1 s on 4 vCPUs (AMD EPYC).", "Together these used 3.8 vCPU-hours."]}}